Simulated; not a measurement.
{"title": "Neutral ligand's displacement, on α-cristobalite SiO₂(101) with 4.9 single silanols per nm²: a surface O displaces CO from Co(CO)₃(NO)", "sort": "neutral ligand's displacement", "process": "Steps of this sort occur in a precursor's half-cycle of atomic layer deposition. These molecules and this surface are one of many combinations that were calculated for comparison, and need not be a working process.", "equation": "Co(CO)₃(NO) → Co(CO)₂(NO)* + CO", "notation": "A star marks what is bound to the surface. CO is carbonyl and NO is nitrosyl.", "surface": "α-cristobalite SiO₂(101) with 4.9 single silanols per nm²", "molecules": ["Co(CO)₃(NO), tricarbonyl(nitrosyl)cobalt", "CO, carbon monoxide"], "series": [{"series": "on several surfaces: a surface X displaces CO from Co(CO)₃(NO)", "what_changes": "the surface", "here": "α-cristobalite SiO₂(101) with 4.9 single silanols per nm²"}, {"series": "on α-cristobalite SiO₂(101) with 4.9 single silanols per nm²: a surface O displaces CO from a precursor of Co", "what_changes": "the rest of the precursor", "here": "Co(CO)₃(NO)"}], "method": {"slab": "The slab was cut from the bulk crystal, with two sheets of tetrahedra. Its lowest layers are held at the bulk's places, and their cut bonds are capped with H. Its top was annealed with the learned potential PET-MAD-S 1.6, and r²SCAN+rVV10 then chose among several forms. The cell has r²SCAN+rVV10's own lattice constants. For this record DFT relaxed all but the 40 held atoms of the slab's 112 (Si₃₂H₁₆O₆₄), in a periodic cell of 12.86 by 12.86 Å at 99° (1.63 nm²) that is 27.5 Å high.", "dft": "Plane-wave PAW DFT in our DFT code, with a cutoff of 540 eV (around which the plane waves fade out), the Γ point alone, Gaussian smearing of 0.01 eV and a dipole correction. Each gas is one molecule in a box, at the same cutoff. Structures were converged on r²SCAN+rVV10's own forces, to 0.03 eV/Å unless a doubt says otherwise, by our optimiser, in which a learned potential only chooses the next point. Each energy is then a single point with a search for lower electronic states, magnetic ones included. The values in HSE06-D3(BJ), rev-vdW-DF2, RPBE and ωB97M-V are such single points on r²SCAN+rVV10's structures, and not those methods' own minima or saddles. RPBE has no dispersion term, so can put a state that dispersion binds, as it does a large adsorbed molecule, far too high.", "search": "Paths were searched with the potential PET-MAD (PET-MAD-S 1.6, learned from r²SCAN without spin), with D3(BJ) added. From 12 choices of reacting atoms it relaxed 224 poses with the bonds half made, tried to climb from 32 of them to saddles, and drove the bonds from 20 other starts, and found 50 paths, repeats included. The choices were of these sorts: at an OH bonded to one Si; at an O atom bonded to two Si. A second learned potential made 181 further searches for saddles and relaxed 200 poses of the adsorbed gas. The path that is given began as the second potential's proposal. 8 of the lowest paths were then tried in DFT. The record gives one that runs downhill from the gas if there is one, and otherwise the lowest, preferring those without side reactions. Each saddle has a negative curvature in DFT, and was followed down on both sides. A lower path, or another reaction altogether, may exist. Any barrier between the gas and the path's start wasn't searched for in DFT.", "zero_point_terms": "They are harmonic, from the vibrations of 12 atoms at and around the reacting bonds, with all the others held. Each is for r²SCAN+rVV10's own states, and needn't suit a method whose value is between others.", "warnings": "The optimiser's points go through the program's interface for dynamics, which can warn of a trajectory's energy whenever the search jumps to an unrelated structure. A real change of electronic state at a given structure shows against its single point, and is then listed as a doubt."}, "known_errors": ["This sort of step hasn't been checked against measurements. Where 17 of our saddles' energies from the gas were set against experiments, mostly for small molecules on silicon and metals, r²SCAN+rVV10 was off by 0.38 eV on average (70% of their mean size), and too low in 16. On the same structures the error was 0.30 eV (55%) in rev-vdW-DF2, 0.28 eV (51%) in RPBE.", "In 97 random steps of this kind, searched with one potential, a second search with twice the tries found a path more than 0.1 eV lower, or one with no barrier, in 16, where barriers averaged 0.9 eV. Three slower ones hadn't ended, and neither search can find a mechanism that wasn't among its routes.", "On our structures, mostly of non-metals, VASP's single points repeated 133 of r²SCAN+rVV10's barriers to 0.008 eV on average (1% of their mean size), and 159 reaction energies to 0.012 eV (1%). A finer k-mesh moved such values by under 0.01 eV on average (under 1%), and by 0.17 eV at most.", "Energies are electronic ones, extrapolated to no smearing, with no zero-point, thermal or entropy terms and no spin–orbit coupling. They hold for this slab and coverage, and the slab's size wasn't varied for this case."], "reacting_bonds": {"site_and_mechanism": "at an OH bonded to one Si", "bonds_to_form": ["Co113–O98"], "bonds_to_break": ["Co113–C114"]}, "outcome": "One saddle was found on the path.", "values": [{"quantity": "barrier", "definition": "The energy of the saddle less that of the adsorbed complex. The path itself starts 0.04 eV above the latter, and no barrier between those two was calculated.", "eV": {"r²SCAN+rVV10": 1.4, "HSE06-D3(BJ)": 1.19, "rev-vdW-DF2": 1.34, "RPBE": 1.44, "ωB97M-V": 1.03}, "agreement": "The slab's 4 methods with dispersion span 0.37 eV, or 26% of r²SCAN+rVV10's value.", "zero_point_term_to_add_eV": {"r²SCAN+rVV10": -0.07}}, {"quantity": "saddle's energy from the gas", "definition": "The energy of the saddle less that of the reactants apart. It's negative where the saddle lies below the gas's level.", "eV": {"r²SCAN+rVV10": 0.88, "HSE06-D3(BJ)": 0.68, "rev-vdW-DF2": 0.95, "RPBE": 1.72, "ωB97M-V": 0.52}, "agreement": "The slab's 4 methods with dispersion agree on the sign, and span 0.43 eV, or 49% of r²SCAN+rVV10's value. RPBE, without dispersion, has the same sign as r²SCAN+rVV10.", "zero_point_term_to_add_eV": {"r²SCAN+rVV10": -0.05}}, {"quantity": "reverse barrier", "definition": "The energy of the saddle less that of the path's end.", "eV": {"r²SCAN+rVV10": 0.22, "HSE06-D3(BJ)": 0.28, "rev-vdW-DF2": 0.18, "RPBE": 0.17, "ωB97M-V": 0.35}, "agreement": "The slab's 4 methods with dispersion span 0.17 eV, or 77% of r²SCAN+rVV10's value.", "zero_point_term_to_add_eV": {"r²SCAN+rVV10": -0.01}}, {"quantity": "largest rise", "definition": "Each method's own largest rise from one state to a later one, between the reactants and the products, among the states that it calculated. In r²SCAN+rVV10 it's from the adsorbed complex to the saddle.", "eV": {"r²SCAN+rVV10": 1.4, "HSE06-D3(BJ)": 1.19, "rev-vdW-DF2": 1.34, "RPBE": 1.72, "ωB97M-V": 1.03}, "agreement": "The slab's 4 methods with dispersion span 0.37 eV, or 26% of r²SCAN+rVV10's value.", "zero_point_term_to_add_eV": {"r²SCAN+rVV10": -0.07}}, {"quantity": "adsorption energy", "definition": "The energy of the adsorbed complex less that of the reactants apart. It's negative where the gas binds, before it reacts. Only places near the reacting sites were searched.", "eV": {"r²SCAN+rVV10": -0.51, "HSE06-D3(BJ)": -0.51, "rev-vdW-DF2": -0.39, "RPBE": 0.28, "ωB97M-V": -0.51}, "agreement": "The slab's 4 methods with dispersion agree on the sign, and span 0.12 eV, or 24% of r²SCAN+rVV10's value. RPBE, without dispersion, has the opposite sign to r²SCAN+rVV10.", "zero_point_term_to_add_eV": {"r²SCAN+rVV10": 0.02}}, {"quantity": "reaction energy", "definition": "The energy of the products apart less that of the reactants apart. It's negative where the step releases energy. The surface after was relaxed from this path's end, and may not be in its lowest form.", "eV": {"r²SCAN+rVV10": 0.86, "HSE06-D3(BJ)": 0.57, "rev-vdW-DF2": 0.91, "RPBE": 1.37, "ωB97M-V": 0.35}, "agreement": "The slab's 4 methods with dispersion agree on the sign, and span 0.56 eV, or 65% of r²SCAN+rVV10's value. RPBE, without dispersion, has the same sign as r²SCAN+rVV10.", "zero_point_term_to_add_eV": {"r²SCAN+rVV10": -0.06}}, {"quantity": "reaction energy before anything leaves", "definition": "The energy of the path's end less that of the reactants apart.", "eV": {"r²SCAN+rVV10": 0.67, "HSE06-D3(BJ)": 0.4, "rev-vdW-DF2": 0.77, "RPBE": 1.55, "ωB97M-V": 0.18}, "agreement": "The slab's 4 methods with dispersion agree on the sign, and span 0.59 eV, or 88% of r²SCAN+rVV10's value. RPBE, without dispersion, has the same sign as r²SCAN+rVV10.", "zero_point_term_to_add_eV": {"r²SCAN+rVV10": -0.04}}, {"quantity": "desorption energy of what leaves", "definition": "The energy of the products apart less that of the path's end. It includes the surface's relaxation afterwards, and no barrier to it was searched for.", "eV": {"r²SCAN+rVV10": 0.19, "HSE06-D3(BJ)": 0.17, "rev-vdW-DF2": 0.14, "RPBE": -0.18, "ωB97M-V": 0.17}, "agreement": "The slab's 4 methods with dispersion agree on the sign, and span 0.05 eV, or 26% of r²SCAN+rVV10's value. RPBE, without dispersion, has the opposite sign to r²SCAN+rVV10.", "zero_point_term_to_add_eV": {"r²SCAN+rVV10": -0.02}}], "rate_constants": {"about": "log₁₀ of rates in s⁻¹ over one saddle at one site, by harmonic transition-state theory. Each takes its method's energies, and r²SCAN+rVV10's quantum vibrations of the atoms that the zero-point terms cover, with those under 50 cm⁻¹ raised to that. The spread is that of the methods with dispersion. It isn't the whole error, since tunnelling, other paths, anharmonic motion and the other atoms' entropy are left out. None is given where a barrier is too low for the theory, or from a molecule that the method binds by under 3kT. They haven't been checked against measurements, and aren't rates of growth or etching.", "tables": [{"of": "From the gas over the saddle. It's for a free site and an ideal gas at 1 Torr, and holds while adsorbed molecules mostly desorb again. None is given where they would mostly fill the site.", "rates": [{"celsius": 100, "log10_per_second": {"r²SCAN+rVV10": -10.8, "HSE06-D3(BJ)": -8.0, "rev-vdW-DF2": -11.8, "RPBE": -22.1, "ωB97M-V": -6.0}, "spread_in_decades": 5.8}, {"celsius": 200, "log10_per_second": {"r²SCAN+rVV10": -8.2, "HSE06-D3(BJ)": -6.0, "rev-vdW-DF2": -9.0, "RPBE": -17.1, "ωB97M-V": -4.4}, "spread_in_decades": 4.6}, {"celsius": 300, "log10_per_second": {"r²SCAN+rVV10": -6.5, "HSE06-D3(BJ)": -4.6, "rev-vdW-DF2": -7.1, "RPBE": -13.8, "ωB97M-V": -3.3}, "spread_in_decades": 3.8}, {"celsius": 400, "log10_per_second": {"r²SCAN+rVV10": -5.2, "HSE06-D3(BJ)": -3.6, "rev-vdW-DF2": -5.7, "RPBE": -11.4, "ωB97M-V": -2.5}, "spread_in_decades": 3.2}]}, {"of": "From the adsorbed complex over the saddle. The molecule can desorb instead, so this doesn't rank gases by how readily they react.", "rates": [{"celsius": 100, "log10_per_second": {"r²SCAN+rVV10": -5.0, "HSE06-D3(BJ)": -2.1, "rev-vdW-DF2": -4.2, "RPBE": null, "ωB97M-V": 0.0}, "spread_in_decades": 5.0}, {"celsius": 200, "log10_per_second": {"r²SCAN+rVV10": -1.1, "HSE06-D3(BJ)": 1.2, "rev-vdW-DF2": -0.5, "RPBE": null, "ωB97M-V": 2.8}, "spread_in_decades": 3.9}, {"celsius": 300, "log10_per_second": {"r²SCAN+rVV10": 1.5, "HSE06-D3(BJ)": 3.3, "rev-vdW-DF2": 1.9, "RPBE": null, "ωB97M-V": 4.7}, "spread_in_decades": 3.2}, {"celsius": 400, "log10_per_second": {"r²SCAN+rVV10": 3.3, "HSE06-D3(BJ)": 4.9, "rev-vdW-DF2": 3.7, "RPBE": null, "ωB97M-V": 6.0}, "spread_in_decades": 2.7}]}, {"of": "Backwards from the path's end over the saddle. The molecule can desorb instead, so this doesn't rank gases by how readily they react.", "rates": [{"celsius": 100, "log10_per_second": {"r²SCAN+rVV10": 9.3, "HSE06-D3(BJ)": 8.4, "rev-vdW-DF2": 9.7, "RPBE": null, "ωB97M-V": 7.5}, "spread_in_decades": 2.2}, {"celsius": 200, "log10_per_second": {"r²SCAN+rVV10": 9.9, "HSE06-D3(BJ)": 9.2, "rev-vdW-DF2": null, "RPBE": null, "ωB97M-V": 8.5}}, {"celsius": 300, "log10_per_second": {"r²SCAN+rVV10": 10.3, "HSE06-D3(BJ)": null, "rev-vdW-DF2": null, "RPBE": null, "ωB97M-V": null}}]}]}, "notes": ["A separate search over sites and conformers found no product of this equation alone that lies more than 0.05 eV below this path's.", "In HSE06-D3(BJ) the atoms' moments differ much from r²SCAN+rVV10's in the arriving gas, the saddle, the path's end, the adsorbed complex and the surface after the step.", "In ωB97M-V the atoms' moments differ much from r²SCAN+rVV10's in the arriving gas, the saddle, the path's end, the adsorbed complex and the surface after the step."], "states": {"about": "All of these are r²SCAN+rVV10's, unless a key names another method. An atom's number is its place in the cell, and a bonded neighbour is any atom within about 1.3 times the sum of the covalent radii, which at a saddle can be a mere contact. Energies count from the surface before the step, with any arriving gas far away. An imaginary wavenumber is from DFT's curvature along a direction that the optimiser's model gave, so its size is a lower limit. Stiff vibrations are the harmonic ones above 1300 cm⁻¹, of the atoms around the reacting bonds alone. A slab's gap and edges are those of the whole thin slab at its k-points, surface states and underside included, so they aren't the material's own. Where a molecule has no bound empty level, its LUMO is a state of its box. The dipole is the whole cell's, and is positive where its positive end is on top.", "in_order": [{"state": "the surface before the step", "is": "a minimum", "stiff_vibrations_per_cm": [3731], "bonded_neighbours_Å": {"O98": "H102 0.97, Si74 1.63"}, "bader_charges_e": {"O98": -1.46}, "gap_eV": {"r²SCAN+rVV10": 6.72, "HSE06-D3(BJ)": 7.77}, "band_edges_from_the_vacuum_eV": {"r²SCAN+rVV10": {"highest_filled": -8.31, "lowest_empty": -1.59}, "HSE06-D3(BJ)": {"highest_filled": -9.17, "lowest_empty": -1.4}}, "dipole_e_Å": -0.08}, {"state": "the arriving gas", "is": "a molecule of CoC₃NO₄", "lengths_Å": {"Co113–C114": 1.78}, "stiff_vibrations_per_cm": [1907, 2077, 2078, 2143], "bonded_neighbours_Å": {"Co113": "N120 1.64, C114 1.78, C118 1.78, C116 1.78", "C114": "O115 1.14, Co113 1.78"}, "bader_charges_e": {"Co113": 0.78, "C114": 1.01}, "homo_lumo_gap_eV": {"r²SCAN+rVV10": 3.35, "HSE06-D3(BJ)": 4.33}}, {"state": "the adsorbed complex", "is": "a minimum off the path, the lowest that was found with the gas whole, which may lie at another site", "energy_eV": -0.51, "lengths_Å": {"Co113–C114": 1.78, "O115–H111": 2.39, "O119–Si81": 3.5}, "stiff_vibrations_per_cm": [1900, 2058, 2077, 2136, 3721], "bonded_neighbours_Å": {"Si81": "O85 1.62, O78 1.62, O57 1.62, O105 1.63", "H111": "O107 0.96", "Co113": "N120 1.64, C114 1.78, C116 1.78, C118 1.78", "C114": "O115 1.14, Co113 1.78", "O115": "C114 1.14", "O119": "C118 1.14"}, "bader_charges_e": {"Si81": 3.35, "H111": 0.63, "Co113": 0.78, "C114": 1.01, "O115": -1.2, "O119": -1.19, "sum over the atoms from the gas": -0.01}, "gap_eV": {"r²SCAN+rVV10": 3.31, "HSE06-D3(BJ)": 4.28}, "dipole_e_Å": -0.1}, {"state": "the path's start", "is": "a minimum", "energy_eV": -0.47, "lengths_Å": {"Co113–O98": 3.8, "Co113–C114": 1.79}}, {"state": "the saddle", "is": "a saddle", "energy_eV": 0.88, "lengths_Å": {"Co113–O98": 2.25, "Co113–C114": 2.68}, "angles_deg": {"C114–Co113–O98": 74}, "imaginary_wavenumber_per_cm": 135, "stiff_vibrations_per_cm": [1745, 2021, 2089, 2156, 3654], "bonded_neighbours_Å": {"O98": "H102 0.97, Si74 1.65", "Co113": "N120 1.65, C118 1.75, C116 1.76", "C114": "O115 1.13"}, "bader_charges_e": {"O98": -1.46, "Co113": 0.84, "C114": 1.16}, "gap_eV": {"r²SCAN+rVV10": 2.23, "HSE06-D3(BJ)": 3.34}, "dipole_e_Å": -0.2}, {"state": "the path's end", "is": "a minimum", "energy_eV": 0.67, "lengths_Å": {"Co113–O98": 2.1, "Co113–C114": 3.63}, "stiff_vibrations_per_cm": [1780, 2023, 2093, 2190, 3651], "bonded_neighbours_Å": {"O98": "H102 0.97, Si74 1.66, Co113 2.10", "Co113": "N120 1.62, C118 1.76, C116 1.77, O98 2.10", "C114": "O115 1.13"}, "bader_charges_e": {"O98": -1.44, "Co113": 0.85, "C114": 1.2}, "gap_eV": {"r²SCAN+rVV10": 2.47, "HSE06-D3(BJ)": 3.54}, "dipole_e_Å": -0.26}, {"state": "the surface after the step", "is": "a minimum", "lengths_Å": {"Co113–O98": 2.09}, "stiff_vibrations_per_cm": [1780, 2024, 2095, 3658], "bonded_neighbours_Å": {"O98": "H102 0.97, Si74 1.65, Co113 2.09", "Co113": "N120 1.62, C118 1.76, C116 1.77, O98 2.09"}, "bader_charges_e": {"O98": -1.44, "Co113": 0.85}, "gap_eV": {"r²SCAN+rVV10": 2.47, "HSE06-D3(BJ)": 3.55}, "band_edges_from_the_vacuum_eV": {"r²SCAN+rVV10": {"highest_filled": -6.03, "lowest_empty": -3.56}, "HSE06-D3(BJ)": {"highest_filled": -6.42, "lowest_empty": -2.87}}, "dipole_e_Å": -0.27}, {"state": "the leaving gas", "is": "a molecule of CO", "stiff_vibrations_per_cm": [2195], "bonded_neighbours_Å": {"C114": "O115 1.13"}, "bader_charges_e": {"C114": 1.21}, "homo_lumo_gap_eV": {"r²SCAN+rVV10": 7.82, "HSE06-D3(BJ)": 9.19}}]}, "structures": {"about": "Positions in Å of the reacting groups and the atoms that hold them, with the vacuum along +z. The slab is periodic in its plane, so two bonded atoms may be printed a cell apart. The minima and saddles are r²SCAN+rVV10's.", "the path's start": "Si74 1.22 10.68 12.37; O98 1.46 11.37 13.83; H102 2.38 11.39 14.14; Co113 -0.56 9.23 16.24; C114 1.05 8.67 15.69; O115 2.09 8.36 15.35; C116 -0.37 9.16 18.01; O117 -0.26 9.14 19.15; C118 -1.65 7.86 15.94; O119 -2.41 7.03 15.76; N120 -1.03 10.68 15.65; O121 -1.36 11.71 15.26", "the saddle": "Si74 1.24 10.64 12.34; O98 1.45 11.24 13.86; H102 2.37 11.34 14.15; Co113 0.09 10.54 15.51; C114 2.09 8.76 15.41; O115 2.28 7.76 15.91; C116 0.64 10.55 17.19; O117 0.81 10.54 18.32; C118 -0.84 9.07 15.30; O119 -1.57 8.18 15.30; N120 -1.00 11.76 15.34; O121 -2.02 12.25 15.67", "the path's end": "Si74 1.24 10.62 12.36; O98 1.40 11.20 13.90; H102 2.31 11.34 14.21; Co113 -0.04 10.95 15.41; C114 2.87 8.78 15.48; O115 2.51 7.71 15.58; C116 0.93 10.83 16.89; O117 1.39 10.73 17.93; C118 -0.71 9.35 15.19; O119 -1.30 8.36 15.17; N120 -1.25 12.02 15.51; O121 -2.27 12.52 15.82"}, "run_times": ["search for the step's paths with the learned potential PET-MAD and D3(BJ) (121 atoms): 2,531 s on 16 vCPUs (Intel Xeon).", "first guesses at the step's saddles with the learned potential PET-MAD and D3(BJ) (121 atoms): 317 s on 16 vCPUs (Intel Xeon).", "searches for saddles and their ends with a learned potential, and not DFT, 3 runs (121 atoms): 66 to 278 s each on one shared H100.", "turning groups about their bonds, with no energies: 2 s on 4 vCPUs (AMD EPYC).", "relaxations with a learned potential, and not DFT, 2 runs (119 to 121 atoms): 18 to 35 s each on one shared H100.", "checks of the proposed structures with the learned potential PET-MAD and D3(BJ), 2 runs (121 atoms): 45 to 244 s each on 8 vCPUs (Intel Xeon).", "r²SCAN+rVV10 relaxation in our DFT code, with the learned potential PET-MAD choosing the steps, 16 runs (112 to 121 atoms): 40 to 2,163 s each on 16 vCPUs (AMD EPYC, Intel Xeon).", "r²SCAN+rVV10 single point in our DFT code, with a search for lower electronic states, 14 runs (112 to 121 atoms): 43 to 714 s each on 16 vCPUs (AMD EPYC, AMD EPYC 9755, Intel Xeon, Intel Xeon 6975P-C).", "r²SCAN+rVV10 relaxation of a molecule in our DFT code, with the learned potential PET-MAD choosing the steps, 2 runs (2 to 9 atoms): 18 to 77 s each on 8 vCPUs (AMD EPYC, Intel Xeon).", "r²SCAN+rVV10 single point of a molecule in our DFT code, with a search for lower electronic states, 2 runs (2 to 9 atoms): 30 to 106 s each on 8 vCPUs (AMD EPYC, AMD EPYC 9755).", "r²SCAN+rVV10 search for saddles and their ends in our DFT code, with the learned potential PET-MAD choosing the steps (121 atoms): 2,945 s on 16 vCPUs (AMD EPYC).", "search for the lowest product with the learned potential PET-MAD and D3(BJ) (121 atoms): 738 s on 16 vCPUs (AMD EPYC).", "rev-vdW-DF2 single point of a molecule in our DFT code, with a search for lower electronic states, 2 runs (2 to 9 atoms): 18 to 40 s each on 8 vCPUs (AMD EPYC 9755).", "RPBE single point of a molecule in our DFT code, with a search for lower electronic states, 2 runs (2 to 9 atoms): 6 to 22 s each on 8 vCPUs (AMD EPYC 9755).", "HSE06-D3(BJ) single point of a molecule in our DFT code, with a search for lower electronic states (9 atoms): 13 s on one H100.", "ωB97M-V single point of a molecule in our DFT code, with a search for lower electronic states (9 atoms): 21 s on one H100.", "HSE06-D3(BJ) single point of a molecule in our DFT code, with a search for lower electronic states (2 atoms): 11 s on 8 vCPUs (AMD EPYC 9755).", "ωB97M-V single point of a molecule in our DFT code, with a search for lower electronic states (2 atoms): 35 s on 8 vCPUs (AMD EPYC 9755).", "rev-vdW-DF2 single point in our DFT code, with a search for lower electronic states (112 atoms): 34 s on 16 vCPUs (AMD EPYC).", "RPBE single point in our DFT code, with a search for lower electronic states (112 atoms): 29 s on 16 vCPUs (AMD EPYC).", "HSE06-D3(BJ) single point in our DFT code, with a search for lower electronic states (112 atoms): 18 s on one H200.", "ωB97M-V single point in our DFT code, with a search for lower electronic states (112 atoms): 29 s on one H200.", "rev-vdW-DF2 single points on 4 structures in our DFT code, with a search for lower electronic states (121 atoms): 678 s on 16 vCPUs (AMD EPYC 9755).", "RPBE single points on 4 structures in our DFT code, with a search for lower electronic states (121 atoms): 213 s on 16 vCPUs (AMD EPYC).", "HSE06-D3(BJ) single points on 4 structures in our DFT code, with a search for lower electronic states (121 atoms): 91 s on one H100.", "ωB97M-V single points on 4 structures in our DFT code, with a search for lower electronic states (121 atoms): 230 s on one H100.", "r²SCAN+rVV10 force constants by finite differences in our DFT code, 5 runs (112 to 121 atoms): 118 to 1,390 s each on 16 vCPUs (AMD EPYC, AMD EPYC 9755).", "r²SCAN+rVV10 force constants by finite differences in our DFT code, 2 runs (2 to 9 atoms): 40 to 407 s each on 8 vCPUs (AMD EPYC 9755)."]}